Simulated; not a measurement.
{"formula": "MnCoPdAl", "space_group": "F-43m", "property": "orbital make-up of the electronic states", "method": {"name": "r²SCAN, with Löwdin's projections of the states", "program": "our DFT code", "known_error": "In our tests on 61 crystals, our DFT code and VASP agreed within 0.05 eV on a centre and 1 point on a share nine times in ten, but another choice of orbitals often changes a share by 10 to 60% of itself, and typically moves a centre by 0.1 eV, or by 0.3 for an early metal's d and 0.7 for a metal's p."}, "notes": ["Our DFT code projects the states on free atoms' orbitals, made orthogonal by Löwdin's method, and our own script averages over energy, so counts and shares are approximate.", "A shell's centre is the mean energy of the middle 80% of its filled states, over all its element's atoms, and its marks are the means around their 10% and 90% points. Its count includes its share of the bonds, so a formally empty shell has one too.", "Energies are from the Fermi level, and states are counted down to −12 eV, or −17 for Al 3p. A shell may have gaps between its marks, so its centre is a mean and needn't be a level. Weight in a distant band can pull a mark far out, and the centre too.", "Densities of states are of both spins, and are converged to about 5%, except beside narrow peaks and in dips. Those at the Fermi level are averaged over about 0.1 eV, so beside a steep edge they take in its tail.", "The rest of the states lies in shells that aren't named, such as most elements' outer s, or in no orbital, as between the atoms. Most metals' empty p shells aren't projected on, so their neighbours' counts and shares take in part of that weight.", "The remaining notes are on the crystal's structure and ground state.", "r²SCAN puts the magnetic metals Cr, Fe and Co too low in energy beside many of their compounds, so one that has been made can seem unstable, most of all where that element is among its competing phases.", "r²SCAN can give a metal moments that are too large, or that the real one lacks, and can choose the wrong order."], "values": {"filled_shells": {"Mn 3d": {"electrons_per_atom": 5.6, "centre_eV": -2.56, "lower_mark_eV": -4.8, "upper_mark_eV": -1.0}, "Co 3d": {"electrons_per_atom": 7.9, "centre_eV": -1.87, "lower_mark_eV": -3.9, "upper_mark_eV": -0.8}, "Pd 4d": {"electrons_per_atom": 9.3, "centre_eV": -4.11, "lower_mark_eV": -5.5, "upper_mark_eV": -1.9}, "Al 3p": {"electrons_per_atom": 2.6, "centre_eV": -3.53, "lower_mark_eV": -6.3, "upper_mark_eV": -0.8}}, "states_at_the_fermi_level_per_eV_per_atom": 0.23, "mean_states_per_eV_per_atom_in_ranges_from_the_fermi_level": {"−1.5 to 0 eV": 0.97, "−0.3 to 0 eV": 0.28, "0 to 0.3 eV": 0.19, "0 to 1.5 eV": 0.36}, "shares_at_the_fermi_level_percent": {"Al 3p": 24, "Mn 3d": 24, "Co 3d": 20, "Pd 4d": 10, "the rest": 22}, "states_at_the_fermi_level_per_eV_per_atom_of_its_element": {"Mn 3d": 0.22, "Co 3d": 0.18, "Pd 4d": 0.088, "Al 3p": 0.22}}, "structure": {"cell": {"a": 5.95}, "sites": [["Mn", "4a", 0, 0, 0], ["Co", "4c", 0.25, 0.25, 0.25], ["Pd", "4d", 0.75, 0.75, 0.75], ["Al", "4b", 0.5, 0.5, 0.5]], "relaxed_in": "r²SCAN", "starting_structure": "a calculated one from the Open Quantum Materials Database"}, "ground_state": {"method": "r²SCAN", "program": "our DFT code", "energy_above_hull_meV_per_atom": 20, "magnetic_order": "ferromagnetic"}, "notes_on_the_results": {"notes": ["Within 1.5 eV of the Fermi level the density of states, per eV and atom and averaged over about 0.1 eV, is highest (2.00) at −1.25 eV. It stays above half of that from −2.33 to −0.68 eV, which reaches beyond those 1.5 eV. Within 1.5 eV of the Fermi level it is lowest (0.16) at +0.40 eV."]}, "run_times": {"this_property": ["Our DFT code, r²SCAN single point with density of states (4 atoms, 10×10×10 k-mesh, 19×19×19 k-mesh for the density of states, spin-polarised): 71 s on 4 vCPUs (Intel Xeon)."]}}